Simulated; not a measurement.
{"formula": "Mg3CdTe4", "space_group": "P-43m", "property": "a dopant's or impurity's charge states, levels and formation energy", "of": {"defect": "Si on Cd's site"}, "series": ["Guests on Cd's site in Mg3CdTe4 (P-43m)", "Si on Cd's site in different crystals"], "results": {"r²SCAN+rVV10": {"method": {"name": "r²SCAN+rVV10 supercell at one k-point, searched from several starting structures in PBEsol, corrected for its size, and set against HSE06's band edges, with the energies of the states that are stable or nearly so from a larger supercell of 96 atoms", "program": "VASP 6.6.1 for the supercells and the alignment of the band edges, and our DFT code for the host's permittivities, gap in HSE06 and competing phases, with our own scripts for the search, the relaxations and the size correction", "known_error": "As it's run here, against 16 measured levels of s and p elements on a site (12 in Si or Ge), this method was 0.09 eV off on average, or 7% of the gap (34% at worst), where guessing mid-gap is 31% off. That passed our mark. It gave no value for 2 more. The tests of the method as it's run here weren't blind: the calculation, and our rules for which values count, were refined after results on those cases had been seen, though nothing was fitted to them. Formation energies were checked only for 8 interstitial 3d metals in Si, and were 0.43 eV (16%) from measured ones on average, and mostly too low.", "formation_energies": "They are VASP's, all lowered by 0.02 eV, which is our DFT code's difference from it on single points at a charge of +1, each with its own elements. That is because VASP's PAW files here are lighter."}, "values": {"host_band_gap_in_HSE06_eV": 2.75, "stable_charges": [2, 1, 0, -1], "transition_levels": [{"charges": "+2/+1", "above_valence_band_eV": 1.12, "below_conduction_band_eV": 1.63}, {"charges": "+1/0", "above_valence_band_eV": 1.48, "below_conduction_band_eV": 1.28}, {"charges": "0/-1", "above_valence_band_eV": 2.68, "below_conduction_band_eV": 0.07}], "formation_energy_with_fermi_level_at_valence_band_top_eV": {"+2": -0.75, "+1": 0.37, "0": 1.85, "-1": 4.53, "-2": 7.79}, "formation_energy_with_fermi_level_in_mid_gap_eV": 1.75, "growth_for_these_energies": {"favours_the_defect": "most", "chemical_potentials_from_elements_at_0_K_eV": {"Si": 0.0, "Cd": -0.83}, "in_equilibrium_with": ["elemental Si", "solid CdTe from the Materials Project", "solid Mg₃Si₂Te₆ (structure from our own calculations)", "solid MgTe from the Materials Project"]}, "unpaired_electrons": {"+2": 0, "+1": 1, "0": 0, "-1": 1}, "capture_of_a_carrier": {"charge_before": 0, "captures": "hole", "zero_phonon_line_eV": 1.48, "relaxation_energy_eV": 0.37, "mean_phonon_energy_meV": 20, "huang_rhys_factor": 18.2, "classical_barrier_to_nonradiative_capture_eV": 0.85, "emission_peak_if_radiative_eV": 1.11, "emission_width_at_300_K_eV": 0.33}}, "bader_charges": {"method": "Bader's partition of r²SCAN+rVV10's density in our DFT code, on VASP's structures and spins, in units of e. They are usually much smaller than formal charges.", "by_the_cell's_charge": {"+2": {"guest": 0.85, "atom_that_it_replaces": 0.62, "nearest_neighbours": [{"element": "Te", "count": 4, "mean_charge": -1.05, "in_the_perfect_crystal": -1.36}]}, "+1": {"guest": 0.6, "atom_that_it_replaces": 0.62, "nearest_neighbours": [{"element": "Te", "count": 4, "mean_charge": -1.17, "in_the_perfect_crystal": -1.36}]}, "0": {"guest": 0.5, "atom_that_it_replaces": 0.62, "nearest_neighbours": [{"element": "Te", "count": 4, "mean_charge": -1.32, "in_the_perfect_crystal": -1.36}]}, "−1": {"guest": 0.06, "atom_that_it_replaces": 0.62, "nearest_neighbours": [{"element": "Mg", "count": 2, "mean_charge": 1.6, "in_the_perfect_crystal": 1.6}, {"element": "Te", "count": 3, "mean_charge": -1.35, "in_the_perfect_crystal": -1.36}]}}}, "second_code": {"method": "Our DFT code repeated the stable states in r²SCAN+rVV10 as single points on VASP's structures and spins, with its own PAW files and its own energies of the elements. It then searched each for a lower electronic state, with the spin free and the atoms held. The structures, the band edges, any change in a larger supercell and any hydrogen-like estimate are taken from the first calculation, so those aren't checked.", "levels_above_valence_band": {"(+2/+1)": {"VASP_eV": 1.12, "dft_eV": 1.14, "difference_as_percent_of_the_gap": 0.7}, "(+1/0)": {"VASP_eV": 1.48, "dft_eV": 1.49, "difference_as_percent_of_the_gap": 0.6}, "(0/−1)": {"VASP_eV": 2.68, "dft_eV": 2.69, "difference_as_percent_of_the_gap": 0.2}}, "formation_energy_from_the_elements_in_mid_gap": {"VASP_eV": 2.59, "dft_eV": 2.57, "difference_as_percent": -0.6}, "search_by_charge": {"+2": "It found no state more than 0.05 eV lower.", "+1": "It found no state more than 0.05 eV lower.", "0": "It found no state more than 0.05 eV lower.", "−1": "It found no state more than 0.05 eV lower."}}, "g0w0": {"method": "Our DFT code ran G₀W₀ from r²SCAN, without spin–orbit coupling, on the host's own cell, with a k-mesh of 3×3×3, and on the defect's closed shells, with the supercell's 48 sites and one k-point. A closed shell's quasiparticle gives the level with the atoms held, and our own code corrects that for the cell's size, taking its charge as a point. VASP's energy of the relaxation that follows is added where an electron leaves, and subtracted where one arrives. A level that takes several electrons at once is the mean of its steps. These levels weren't converged in the cell's size or checked against measurements, and a d or f level can depend strongly on the functional from which G₀W₀ starts.", "host's_gap_eV": 3.29, "levels": {"(+2/+1)": {"r²SCAN+rVV10's_level_as_percent_of_HSE06's_gap": 41, "G₀W₀'s_level_above_its_valence_band_eV": 1.46, "as_percent_of_its_gap": 44, "steps": [{"from_charge": 2, "to_charge": 1, "G₀W₀'s_level_with_the_atoms_held_eV": 1.86, "r²SCAN+rVV10's_relaxation_energy_eV": 0.38, "change_in_a_larger_supercell_eV": -0.01}]}, "(+1/0)": {"r²SCAN+rVV10's_level_as_percent_of_HSE06's_gap": 54, "G₀W₀'s_level_above_its_valence_band_eV": 1.7, "as_percent_of_its_gap": 52, "steps": [{"from_charge": 0, "to_charge": 1, "G₀W₀'s_level_with_the_atoms_held_eV": 1.35, "r²SCAN+rVV10's_relaxation_energy_eV": 0.37, "change_in_a_larger_supercell_eV": -0.01}]}, "(0/−1)": {"r²SCAN+rVV10's_level_as_percent_of_HSE06's_gap": 97, "G₀W₀'s_level_above_its_valence_band_eV": 3.18, "as_percent_of_its_gap": 96, "steps": [{"from_charge": 0, "to_charge": -1, "G₀W₀'s_level_with_the_atoms_held_eV": 3.96, "r²SCAN+rVV10's_relaxation_energy_eV": 0.74, "change_in_a_larger_supercell_eV": -0.04}]}}}}, "HSE06": {"method": {"name": "HSE06 supercell at one k-point, with the atoms relaxed from where r²SCAN+rVV10 left them after a search in PBEsol, and corrected for its size, with r²SCAN+rVV10's changes of energy in a larger supercell of 96 atoms", "program": "Our DFT code, after the semilocal runs in VASP 6.6.1, with our own scripts for the search, the relaxations and the size correction", "known_error": "As it's run here, against 18 measured levels of s and p elements on a site (13 in Si or Ge), this method was 0.08 eV off on average, or 9% of the gap (36% at worst), and mostly too high, where guessing mid-gap is 32% off. That passed our mark. The tests of the method as it's run here weren't blind: the calculation, and our rules for which values count, were refined after results on those cases had been seen, though nothing was fitted to them."}, "values": {"host_band_gap_eV": 2.75, "stable_charges": [2, 1, 0, -1], "transition_levels": [{"charges": "+2/+1", "above_valence_band_eV": 1.2, "below_conduction_band_eV": 1.56}, {"charges": "+1/0", "above_valence_band_eV": 1.44, "below_conduction_band_eV": 1.31}, {"charges": "0/-1", "above_valence_band_eV": 2.74, "below_conduction_band_eV": 0.02}], "capture_of_a_carrier": {"charge_before": 0, "captures": "hole", "zero_phonon_line_eV": 1.44, "relaxation_energy_eV": 0.42, "mean_phonon_energy_meV": 20, "huang_rhys_factor": 21.4, "classical_barrier_to_nonradiative_capture_eV": 0.62, "emission_peak_if_radiative_eV": 1.02, "emission_width_at_300_K_eV": 0.36}}}, "DD-RSH-CAM": {"method": {"name": "DD-RSH-CAM supercell at one k-point, with the atoms relaxed from where r²SCAN+rVV10 left them after a search in PBEsol, and corrected for its size, with r²SCAN+rVV10's changes of energy in a larger supercell of 96 atoms", "program": "Our DFT code, after the semilocal runs in VASP 6.6.1, with our own scripts for the search, the relaxations and the size correction", "known_error": "As it's run here, against 16 measured levels of s and p elements on a site (13 in Si or Ge), this method was 0.10 eV off on average, or 10% of the gap (42% at worst), and mostly too high, where guessing mid-gap is 31% off. That passed our mark. It gave no value for 2 more. The tests of the method as it's run here weren't blind: the calculation, and our rules for which values count, were refined after results on those cases had been seen, though nothing was fitted to them."}, "values": {"host_band_gap_eV": 3.36, "stable_charges": [2, 1, 0, -1], "transition_levels": [{"charges": "+2/+1", "above_valence_band_eV": 1.52, "below_conduction_band_eV": 1.83}, {"charges": "+1/0", "above_valence_band_eV": 1.77, "below_conduction_band_eV": 1.59}, {"charges": "0/-1", "above_valence_band_eV": 3.07, "below_conduction_band_eV": 0.28}]}}}, "formation_energy_from_the_elements_in_mid_gap": {"about": "The guest comes from its element at 0 K, and any atom that it replaces returns to its own, so no compound limits their chemical potentials. The Fermi level is in the middle of HSE06's gap, and each method has its own lowest charge there. The elements have r²SCAN's structures and magnetic orders in each method, but for weak moments and moves worth under 0.05 eV, and any change that r²SCAN found in a larger supercell is added in each. Unless it's noted otherwise, the r²SCAN and rev-vdW-DF2 values are VASP's, shifted by our DFT code's difference from it on single points in r²SCAN. The HSE06 value comes from the same code and supercells as its levels, with no dispersion forces. The rev-vdW-DF2 value comes from single points in VASP on r²SCAN's structures and spins, at each charge within 0.5 eV of the lowest in r²SCAN. HSE06's and rev-vdW-DF2's formation energies haven't been checked against measurements. The charge in mid-gap is +1 in r²SCAN+rVV10, +1 in HSE06, 0 in rev-vdW-DF2.", "r²SCAN+rVV10": {"program": "VASP, shifted towards our DFT code", "charge": 1, "energy_eV": 2.57}, "HSE06": {"program": "our DFT code", "charge": 1, "energy_eV": 2.67, "by_charge_with_fermi_level_at_valence_band_top_eV": {"+2": 0.1, "+1": 1.29, "0": 2.73, "−1": 5.47}}, "rev-vdW-DF2": {"program": "VASP, shifted towards our DFT code", "charge": 0, "energy_eV": 2.19}, "agreement": {"on_the_sign": "they agree", "spread_eV": 0.48, "spread_as_percent_of_the_mean_size": 19}}, "explaining_quantities": {"about": "These are for the first supercell, and the charges that came out stable, except those whose energy is only an estimate. Each functional relaxes from the last one's structure, and stops once it's predicted to gain under 8 meV more (16 in r²SCAN, after its first step), so distances may be a few hundredths of an Å off its own minimum, or still the last one's. One k-point can split bonds that should be equal, by as much as 6% for a soft centre in a narrow gap, and so a splitting of that size doesn't show a real distortion. A guest's move off its site may be false too. Orbitals are Kohn–Sham ones at the supercell's one k-point, which misses the band edges, and count from that functional's own valence-band top with no correction for the cell's charge, so they aren't transition levels. The nearest atoms needn't all be bonded.", "host_band_edges_on_r²SCAN+rVV10's_structure_with_the_mean_potentials_aligned": {"r²SCAN+rVV10": {"valence_band_top_eV": 0.0, "conduction_band_bottom_eV": 2.4}, "HSE06": {"valence_band_top_eV": -0.29, "conduction_band_bottom_eV": 2.46}}, "host_static_permittivity_in_r²SCAN_principal_values": [7.9, 7.9, 7.9], "r²SCAN+rVV10": {"moments_and_shares": "within VASP's atomic spheres", "nearest_atoms_of_the_replaced_atom_Å": {"Te": [2.83, 2.83, 2.83, 2.83]}, "by_charge": {"+2": {"no_atom_moved_in_this_functional": true, "nearest_atoms_Å": {"Te": [2.58, 2.58, 2.58, 2.59]}, "guest_off_its_site_Å": 0.02, "largest_move_of_a_host_atom_Å": 0.26, "the_cell's_moment_μB": 0, "highest_filled_orbital": {"eV": -0.36, "percent_on_the_guest": 0}, "lowest_empty_orbital": {"eV": 1.48, "percent_on_the_guest": 30}}, "+1": {"no_atom_moved_in_this_functional": true, "nearest_atoms_Å": {"Te": [2.71, 2.71, 2.71, 2.71]}, "guest_off_its_site_Å": 0.02, "largest_move_of_a_host_atom_Å": 0.13, "the_cell's_moment_μB": 1, "moment_on_the_guest_μB": 0.17, "highest_filled_orbital": {"eV": 1.08, "percent_on_the_guest": 27}, "lowest_empty_orbital": {"eV": 1.54, "percent_on_the_guest": 28}}, "0": {"no_atom_moved_in_this_functional": true, "nearest_atoms_Å": {"Te": [2.84, 2.85, 2.85, 2.85]}, "guest_off_its_site_Å": 0.02, "largest_move_of_a_host_atom_Å": 0.03, "the_cell's_moment_μB": 0, "highest_filled_orbital": {"eV": 1.21, "percent_on_the_guest": 25}, "lowest_empty_orbital": {"eV": 2.96, "percent_on_the_guest": 27}}, "-1": {"no_atom_moved_in_this_functional": true, "nearest_atoms_Å": {"Te": [2.78, 2.8, 2.81], "Mg": [3.25, 3.27, 3.41]}, "guest_off_its_site_Å": 1.51, "largest_move_of_a_host_atom_Å": 0.34, "the_cell's_moment_μB": 1, "moment_on_the_guest_μB": 0.22, "highest_filled_orbital": {"eV": 1.99, "percent_on_the_guest": 42}, "lowest_empty_orbital": {"eV": 2.99, "percent_on_the_guest": 25}}}}, "HSE06": {"moments_and_shares": "Hirshfeld's and Voronoi's, in our DFT code", "nearest_atoms_of_the_replaced_atom_Å": {"Te": [2.83, 2.83, 2.83, 2.83]}, "by_charge": {"+2": {"nearest_atoms_Å": {"Te": [2.54, 2.55, 2.55, 2.55]}, "guest_off_its_site_Å": 0.02, "largest_move_of_a_host_atom_Å": 0.3, "the_cell's_moment_μB": 0, "highest_filled_orbital": {"eV": -0.38, "percent_on_the_guest": 0}, "lowest_empty_orbital": {"eV": 2.11, "percent_on_the_guest": 19}}, "+1": {"nearest_atoms_Å": {"Te": [2.69, 2.69, 2.69, 2.69]}, "guest_off_its_site_Å": 0.01, "largest_move_of_a_host_atom_Å": 0.15, "the_cell's_moment_μB": 1, "moment_on_the_guest_μB": 0.18, "highest_filled_orbital": {"eV": 1.29, "percent_on_the_guest": 19}, "lowest_empty_orbital": {"eV": 2.0, "percent_on_the_guest": 19}}, "0": {"no_atom_moved_in_this_functional": true, "nearest_atoms_Å": {"Te": [2.84, 2.85, 2.85, 2.85]}, "guest_off_its_site_Å": 0.02, "largest_move_of_a_host_atom_Å": 0.03, "the_cell's_moment_μB": 0, "highest_filled_orbital": {"eV": 1.27, "percent_on_the_guest": 17}, "lowest_empty_orbital": {"eV": 3.4, "percent_on_the_guest": 25}}, "-1": {"nearest_atoms_Å": {"Te": [2.78, 2.8, 2.81], "Mg": [3.28, 3.3, 3.44]}, "guest_off_its_site_Å": 1.47, "largest_move_of_a_host_atom_Å": 0.3, "the_cell's_moment_μB": 1, "moment_on_the_guest_μB": 0.48, "highest_filled_orbital": {"eV": 2.04, "percent_on_the_guest": 40}, "lowest_empty_orbital": {"eV": 3.31, "percent_on_the_guest": 32}}}}, "DD-RSH-CAM": {"moments_and_shares": "Hirshfeld's and Voronoi's, in our DFT code", "nearest_atoms_of_the_replaced_atom_Å": {"Te": [2.84, 2.84, 2.84, 2.84]}, "by_charge": {"+2": {"nearest_atoms_Å": {"Te": [2.53, 2.54, 2.54, 2.54]}, "guest_off_its_site_Å": 0.02, "largest_move_of_a_host_atom_Å": 0.31, "the_cell's_moment_μB": 0, "highest_filled_orbital": {"eV": -0.39, "percent_on_the_guest": 0}, "lowest_empty_orbital": {"eV": 2.68, "percent_on_the_guest": 19}}, "+1": {"nearest_atoms_Å": {"Te": [2.68, 2.68, 2.68, 2.68]}, "guest_off_its_site_Å": 0.01, "largest_move_of_a_host_atom_Å": 0.16, "the_cell's_moment_μB": 1, "moment_on_the_guest_μB": 0.18, "highest_filled_orbital": {"eV": 1.39, "percent_on_the_guest": 19}, "lowest_empty_orbital": {"eV": 2.57, "percent_on_the_guest": 19}}, "0": {"no_atom_moved_in_this_functional": true, "nearest_atoms_Å": {"Te": [2.85, 2.85, 2.86, 2.86]}, "guest_off_its_site_Å": 0.02, "largest_move_of_a_host_atom_Å": 0.03, "the_cell's_moment_μB": 0, "highest_filled_orbital": {"eV": 1.32, "percent_on_the_guest": 17}, "lowest_empty_orbital": {"eV": 3.96, "percent_on_the_guest": 27}}, "-1": {"nearest_atoms_Å": {"Te": [2.77, 2.79, 2.8], "Mg": [3.29, 3.31, 3.45]}, "guest_off_its_site_Å": 1.45, "largest_move_of_a_host_atom_Å": 0.29, "the_cell's_moment_μB": 1, "moment_on_the_guest_μB": 0.48, "highest_filled_orbital": {"eV": 2.1, "percent_on_the_guest": 40}, "lowest_empty_orbital": {"eV": 3.9, "percent_on_the_guest": 33}}}}}, "structure": {"host": {"relaxed_in": "r²SCAN+rVV10", "relaxed_by": "our DFT code", "cell": {"a": 6.458}, "sites": [["Mg", "3c", 0, 0.5, 0.5], ["Cd", "1a", 0, 0, 0], ["Te", "4e", 0.2529, 0.2529, 0.2529]], "starting_structure": "an ordered model of a disordered alloy, made by putting other elements into a structure from the Materials Project or the Crystallography Open Database and relaxing it with the learned potential PET-OMat"}, "defect_in_r²SCAN+rVV10": {"supercell_vectors_Å": [[6.458, -6.458, 6.458], [6.458, -6.458, -6.458], [6.458, 12.917, 0.0]], "the_16_nearest_atoms_from_the_guest_by_charge_Å": {"+2": [["Te", 1.5, 1.48, 1.48], ["Te", -1.5, -1.5, 1.48], ["Te", -1.5, 1.49, -1.49], ["Te", 1.49, -1.5, -1.49], ["Mg", 3.23, 0.09, -3.23], ["Mg", 0.1, 3.23, -3.23], ["Mg", -3.23, -0.11, -3.23], ["Mg", -3.25, 0.07, 3.22], ["Mg", -0.07, 3.25, 3.21], ["Mg", 0.08, -3.26, 3.21], ["Mg", -0.1, -3.24, -3.23], ["Mg", 3.25, -0.09, 3.22], ["Mg", -3.23, 3.25, 0.08], ["Mg", 3.25, 3.23, -0.1], ["Mg", 3.23, -3.26, 0.08], ["Mg", -3.25, -3.25, -0.1]], "+1": [["Te", 1.57, 1.56, 1.56], ["Te", -1.57, -1.56, 1.56], ["Te", -1.56, 1.57, -1.57], ["Te", 1.57, -1.57, -1.57], ["Mg", -0.03, 3.24, 3.21], ["Mg", 0.05, 3.23, -3.22], ["Mg", 3.23, 0.04, -3.22], ["Mg", -3.23, -0.05, -3.22], ["Mg", 0.04, -3.24, 3.21], ["Mg", -0.05, -3.23, -3.22], ["Mg", -3.24, 0.04, 3.22], ["Mg", 3.24, -0.04, 3.22], ["Mg", 3.24, 3.23, -0.04], ["Mg", -3.24, -3.23, -0.04], ["Mg", -3.23, 3.24, 0.03], ["Mg", 3.24, -3.24, 0.03]], "0": [["Te", -1.63, -1.65, 1.64], ["Te", 1.62, -1.66, -1.64], ["Te", 1.64, 1.63, 1.66], ["Te", -1.64, 1.64, -1.66], ["Mg", 3.23, 3.22, 0.02], ["Mg", -3.23, 3.22, 0.0], ["Mg", 3.23, -0.02, -3.23], ["Mg", -3.22, -0.01, 3.24], ["Mg", 0.01, 3.23, -3.23], ["Mg", 0.0, 3.23, 3.24], ["Mg", -3.24, -0.01, -3.23], ["Mg", 3.23, -3.25, 0.0], ["Mg", -3.23, -3.25, 0.01], ["Mg", 0.01, -3.25, 3.24], ["Mg", 3.24, -0.02, 3.25], ["Mg", -0.01, -3.26, -3.23]], "-1": [["Te", -2.57, -0.77, 0.74], ["Te", 0.74, 2.59, 0.75], ["Te", 0.78, -0.81, -2.57], ["Mg", -0.74, -2.24, 2.23], ["Mg", 2.24, 0.79, 2.24], ["Mg", 2.34, -2.33, -0.85], ["Te", -2.29, 2.3, -2.34], ["Te", 4.01, -0.78, 0.75], ["Te", 0.81, -4.01, 0.75], ["Te", 0.81, -0.8, 4.03], ["Mg", -4.07, 0.92, 2.37], ["Mg", 2.36, 4.11, -0.91], ["Mg", 2.37, 0.88, -4.12], ["Mg", -4.11, -2.37, -0.92], ["Mg", -0.9, 4.12, 2.38], ["Mg", -0.87, -2.39, -4.14]]}}}, "notes": {"on all the methods": ["Charges from +2 to −2 were calculated, in a supercell of 48 atoms whose images lie 11.2 Å apart. There, at one mean-value k-point, away from Γ, VASP relaxed 41 defect structures with PBEsol, and then, with r²SCAN+rVV10, the best at each charge that the defect held. A relaxation stops, often at its first step in the second functional, once it is predicted to gain under 4 meV more in the first or 8 meV in the second (16 after its first step), and that gain is counted. One that runs out of steps may have up to 50 meV left. The size correction (after Kumagai and Oba) uses a static permittivity of 7.9. Of the structures in PBEsol, 16 began from random distortions, at charges of +2, +1, 0 and −1. Where PBEsol left other forms near the best there, the lowest few were relaxed in r²SCAN+rVV10 too. Last, seven in PBEsol began from the best structure of a nearby charge. That stage found no clearly lower state that is counted.", "Only the nearest neighbours are listed, so longer bonds may be left out.", "Every value leaves out spin–orbit coupling, which in r²SCAN+rVV10 narrows the host's gap by 0.26 eV (11%).", "The host was relaxed with its symmetry kept. On a coarser k-mesh that both codes took, VASP's gap with the supercell's PAW files differs from our DFT code's in HSE06 by −0.081 eV (−3.0%), and in DD-RSH-CAM by −0.085 eV (−2.5%). The conduction-band bottom is set by our DFT code's gap, so depths below it from VASP's cells would change by as much against VASP's own.", "DD-RSH-CAM's share of exact exchange comes from the electronic permittivity in r²SCAN, and wasn't made self-consistent. Fitted to the screening in the random-phase approximation on r²SCAN's bands, its inverse range is 1.11 Å⁻¹.", "The search can still miss a lower structure. In 91 settled defects of a random sample, twelve further random starting structures at each charge that they held lowered the least energy at some Fermi level by over 0.1 eV in 11, in r²SCAN's first supercell. The median of those falls was 0.4 eV (17% of the gap), and the largest 1.9 eV. Counting unstable charges too, 27 of 424 states fell by over 0.1 eV. This record's values include no such further random structures.", "To scale any error here, 0.1 eV is 3.6% of this crystal's gap in HSE06. The tests and other runs of ours that the methods' notes cite mostly used earlier builds of the programs."], "on r²SCAN+rVV10": ["Aligned by the mean electrostatic potential, HSE06's valence-band top lies 0.29 eV below r²SCAN+rVV10's, and its conduction-band bottom 0.06 eV above r²SCAN+rVV10's, whose gap is 2.40 eV with the supercell's settings. Unless it is said below, a deep level stays put while those edges move, so its depth changes by that edge's shift.", "With r²SCAN+rVV10, VASP also relaxed the states that are stable or nearly so in a larger supercell, of 96 atoms whose images lie 15.8 Å apart, and corrected them likewise. That changed their energies by 0.00 eV at +2, −0.01 eV at +1, −0.03 eV at 0 and −0.06 eV at −1. The results include those changes, while the structures and the relaxation that follows a capture are the first cell's. Any other charge takes the change of the nearest one that was repeated. Counting from the valence-band top, the first cell alone gave (+2/+1) at 1.13 eV; (+1/0) at 1.49 eV; (0/−1) at 2.72 eV.", "At a charge of +2, it has 4 Te at 2.58 Å, where Cd had 4 Te at 2.83 Å. At a charge of +1, with one unpaired electron and 89% of the atoms' spin on one Si and four Te, it has 4 Te at 2.71 Å, where Cd had 4 Te at 2.83 Å. At a charge of 0, it has 4 Te at 2.85 Å, where Cd had 4 Te at 2.83 Å. At a charge of −1, with one unpaired electron and 57% of the atoms' spin on one Si, it has 3 Te at 2.78 to 2.81 Å and 2 Mg at 3.26 Å, where Cd had 4 Te at 2.83 Å (of which 1 Te is now 4.00 Å away), and lies 1.5 Å off the site.", "At a charge of −2 it or the atoms near it can rearrange, but the best such structure that was found misses being stable by 0.51 eV where it comes nearest: it has 3 Te at 2.87 to 2.91 Å and 2 Mg at 3.00 to 3.03 Å, where Cd had 4 Te at 2.83 Å (of which 1 Te is now 3.69 Å away), and lies 1.1 Å off the site, and 2 Mg atoms have moved 0.7 Å towards the defect's site.", "These energies put the crystal 1 meV per atom above its competing phases of other formulas, which is within the functional's error, so it is taken as level with them, which narrows the chemical potentials' range or fixes them.", "At a charge of 0 the defect can capture a hole from the valence-band top, which frees 1.48 eV. The atoms then move, by 3.8 amu^½ Å in mass-weighted distance, and give 0.37 eV to phonons, so the emission peaks at 1.11 eV. Of that relaxation, 0.08 eV is the correction for the cell's size, mostly for the ions' polarisation beyond it. The motion and its forces are only those within the cell. By the forces that set off that motion, the phonons' mean energy is 20 meV, and so the Huang–Rhys factor is 18. That makes the band 0.20 eV wide at half its height in the cold, and 0.33 eV at 300 K. The two states' parabolas cross 0.85 eV up, which is the classical barrier to capture without light. Any error in HSE06's gap passes into these energies. Stiff modes rule the phonons' mean energy, so the Huang–Rhys factor is a lower bound. In our tests of an earlier version of this method in GaN, emission peaks were 0.15 to 0.9 eV too low, or 4 to 26% of its gap.", "With the Fermi level less than 0.37 eV above the valence-band top its energy is below zero, so it would form until it had pushed the Fermi level back.", "The level (0/−1) lies so near the conduction-band bottom that the charge −1 may not be stable. HSE06 often makes so wide a gap too narrow, by a few tenths of an eV or, in the widest, by over 2 eV, so levels may lie further from one edge or both than is given, and one just inside the true gap may be missed. The edges' error also passes into the formation energies of charged states, and of those with a shallow or localised carrier.", "The chemical potentials rest on energies at 0 K in r²SCAN+rVV10, by our DFT code, of the elements, the host and any competing phases, each relaxed within its symmetry and searched for lower magnetic states in small cells. Those phases were picked from lists of known and predicted crystals by earlier calculations and learned potentials' estimates, so one may have been missed. Unmeasured cells that seem to be only the host with a little of the guest weren't counted.", "The potentials depend on a compound of which our lists have no measured structure. If it isn't really so stable, the defect would usually cost less."], "on HSE06": ["Our DFT code then relaxed the perfect cell and five of the defect's structures in HSE06, on the same lattice but without dispersion forces. The perfect cell's atoms hardly moved. The valence-band top and the gap of 2.75 eV are HSE06's by our DFT code for the crystal's own cell, whose atoms were relaxed likewise, but on a k-mesh and with its symmetry kept. That hardly changed the gap.", "At each structure's end our DFT code searched for a lower electronic state, with the net spin free. The atoms were held in that search, so it can miss a state that is lower only once they have moved. For the states that count it found none more than 0.03 eV lower.", "With r²SCAN+rVV10, VASP also relaxed the states that are stable or nearly so in a larger supercell, of 96 atoms whose images lie 15.8 Å apart, and corrected them likewise. That changed their energies by 0.00 eV at +2, −0.01 eV at +1, −0.03 eV at 0 and −0.06 eV at −1. HSE06 wasn't run in that cell, and its energies at those charges are given the same changes. Any other charge takes the change of the nearest one that was repeated.", "As the Fermi level rises through the gap, the defect's charge goes from +2 to +1, then 0, then −1. (+2/+1) lies 1.20 eV above the valence-band top and 1.56 eV below the conduction-band bottom. (+1/0) lies 1.44 eV above the valence-band top and 1.31 eV below the conduction-band bottom. (0/−1) lies 2.74 eV above the valence-band top and 0.02 eV below the conduction-band bottom.", "Counting from the valence-band top, the study from r²SCAN+rVV10's energies, in the same gap, has (+2/+1) at 1.12 eV; (+1/0) at 1.48 eV; (0/−1) at 2.68 eV.", "At a charge of +2, it has 4 Te at 2.55 Å, where Cd had 4 Te at 2.83 Å. At a charge of +1, with one unpaired electron and 78% of the atoms' spin on one Si and four Te, it has 4 Te at 2.69 Å, where Cd had 4 Te at 2.83 Å. At a charge of 0, it has 4 Te at 2.85 Å, where Cd had 4 Te at 2.83 Å. At a charge of −1, with one unpaired electron and 48% of the atoms' spin on one Si, it has 3 Te at 2.78 to 2.81 Å and 2 Mg at 3.29 Å, where Cd had 4 Te at 2.83 Å (of which 1 Te is now 4.00 Å away), and lies 1.5 Å off the site.", "At a charge of −2 it can rearrange, but the best such structure that was found misses being stable by 0.43 eV where it comes nearest: it has 3 Te at 2.87 to 2.91 Å and 2 Mg at 3.00 to 3.03 Å, where Cd had 4 Te at 2.83 Å (of which 1 Te is now 3.69 Å away), and lies 1.1 Å off the site, and 2 Mg atoms have moved 0.7 Å towards the defect's site.", "The defect's own relaxation in HSE06 gained 0.02 eV at +2, 0.01 eV at +1, 0.00 eV at 0, 0.01 eV at −1 and 0.00 eV at −2.", "At a charge of 0 the defect can capture a hole from the valence-band top, which frees 1.44 eV. The atoms then move, by 4.2 amu^½ Å in mass-weighted distance, and give 0.42 eV to phonons, so the emission peaks at 1.02 eV. Of that relaxation, 0.09 eV is the correction for the cell's size, mostly for the ions' polarisation beyond it. The motion and its forces are only those within the cell. By the forces that set off that motion, the phonons' mean energy is 20 meV, and so the Huang–Rhys factor is 21. That makes the band 0.21 eV wide at half its height in the cold, and 0.36 eV at 300 K. The two states' parabolas cross 0.62 eV up, which is the classical barrier to capture without light. Any error in HSE06's gap passes into these energies. Stiff modes rule the phonons' mean energy, so the Huang–Rhys factor is a lower bound. This hybrid's light, as it's calculated here, wasn't checked against measurement.", "The level (0/−1) lies so near the conduction-band bottom that the charge −1 may not be stable. HSE06 often makes so wide a gap too narrow, by a few tenths of an eV or, in the widest, by over 2 eV, so levels may lie further from one edge or both than is given, and one just inside the true gap may be missed."], "on DD-RSH-CAM": ["Our DFT code then relaxed the perfect cell and five of the defect's structures in DD-RSH-CAM, on the same lattice but without dispersion forces. The perfect cell's atoms moved by up to 0.01 Å, which gained 0.00 eV, and the defect's structures were given the same moves beforehand. The valence-band top and the gap of 3.36 eV are DD-RSH-CAM's by our DFT code for the crystal's own cell, whose atoms were relaxed likewise, but on a k-mesh and with its symmetry kept. That narrowed the gap by 0.01 eV. DD-RSH-CAM's share of exact exchange falls from 100% at short range to 18% at long range, which is the inverse of the crystal's electronic permittivity, and is half way between at 0.4 Å.", "At each structure's end our DFT code searched for a lower electronic state, with the net spin free. The atoms were held in that search, so it can miss a state that is lower only once they have moved. For the states that count it found none more than 0.03 eV lower.", "With r²SCAN+rVV10, VASP also relaxed the states that are stable or nearly so in a larger supercell, of 96 atoms whose images lie 15.8 Å apart, and corrected them likewise. That changed their energies by 0.00 eV at +2, −0.01 eV at +1, −0.03 eV at 0 and −0.06 eV at −1. DD-RSH-CAM wasn't run in that cell, and its energies at those charges are given the same changes. Any other charge takes the change of the nearest one that was repeated.", "Counting from the valence-band top, the study from r²SCAN+rVV10's energies, in HSE06's gap of 2.8 eV, has (+2/+1) at 1.12 eV; (+1/0) at 1.48 eV; (0/−1) at 2.68 eV. That puts (+2/+1) 1.63 eV, (+1/0) 1.27 eV and (0/−1) 0.07 eV below HSE06's conduction-band bottom.", "At a charge of +2, it has 4 Te at 2.54 Å, where Cd had 4 Te at 2.84 Å. At a charge of +1, with one unpaired electron and 79% of the atoms' spin on one Si and four Te, it has 4 Te at 2.68 Å, where Cd had 4 Te at 2.84 Å. At a charge of 0, it has 4 Te at 2.85 Å, where Cd had 4 Te at 2.84 Å. At a charge of −1, with one unpaired electron and 48% of the atoms' spin on one Si, it has 3 Te at 2.77 to 2.80 Å and 2 Mg at 3.29 to 3.31 Å, where Cd had 4 Te at 2.84 Å (of which 1 Te is now 4.00 Å away), and lies 1.4 Å off the site.", "At a charge of −2 it can rearrange, but the best such structure that was found misses being stable by 0.17 eV where it comes nearest: it has 3 Te at 2.87 to 2.92 Å and 2 Mg at 3.02 to 3.05 Å, where Cd had 4 Te at 2.84 Å (of which 1 Te is now 3.67 Å away), and lies 1.1 Å off the site, and 2 Mg atoms have moved 0.7 Å towards the defect's site.", "The defect's own relaxation in DD-RSH-CAM gained 0.03 eV at +2, 0.01 eV at +1, 0.00 eV at 0, 0.02 eV at −1 and 0.01 eV at −2.", "The atoms then move, by 4.5 amu^½ Å in mass-weighted distance, and give 0.47 eV to phonons, so the emission peaks at 1.30 eV. Of that relaxation, 0.09 eV is the correction for the cell's size, mostly for the ions' polarisation beyond it. The motion and its forces are only those within the cell. By the forces that set off that motion, the phonons' mean energy is 19 meV, and so the Huang–Rhys factor is 24. That makes the band 0.22 eV wide at half its height in the cold, and 0.37 eV at 300 K. The two states' parabolas cross 0.90 eV up, which is the classical barrier to capture without light. Any error in DD-RSH-CAM's gap passes into these energies. Stiff modes rule the phonons' mean energy, so the Huang–Rhys factor is a lower bound. This hybrid's light, as it's calculated here, wasn't checked against measurement."]}, "run_times": ["HSE06 single point, with a search for lower states, in our DFT code, 2 runs (48 atoms): 160 to 219 s each on 8 vCPUs (AMD EPYC).", "HSE06 relaxation, with a search for lower states, in our DFT code, 6 runs (48 atoms): 78 to 764 s each on 8 vCPUs (AMD EPYC, Intel Xeon).", "HSE06 band edges of the host in our DFT code (8 atoms): 6 s on 16 vCPUs (AMD EPYC).", "HSE06 relaxation of the host's own cell in our DFT code (8 atoms): 12 s on 8 vCPUs (Intel Xeon).", "HSE06 band edges of the host in our DFT code (8 atoms): 13 s on 8 vCPUs (Intel Xeon).", "DD-RSH-CAM single point, with a search for lower states, in our DFT code, 2 runs (48 atoms): 216 to 413 s each on 8 vCPUs (AMD EPYC, Intel Xeon).", "DD-RSH-CAM relaxation, with a search for lower states, in our DFT code, 6 runs (48 atoms): 153 to 1,948 s each on 8 vCPUs (AMD EPYC, Intel Xeon).", "DD-RSH-CAM band edges of the host in our DFT code (8 atoms): 9 s on 16 vCPUs (AMD EPYC).", "DD-RSH-CAM relaxation of the host's own cell in our DFT code (8 atoms): 51 s on 8 vCPUs (Intel Xeon).", "DD-RSH-CAM band edges of the host in our DFT code (8 atoms): 52 s on 8 vCPUs (Intel Xeon).", "HSE06 single point of a reference in our DFT code, 2 runs (2 atoms): 7 to 17 s each on 8 vCPUs (AMD EPYC).", "r²SCAN+rVV10 single point, with a search for lower states, in our DFT code, 5 runs (48 atoms): 42 to 340 s each on 8 vCPUs (AMD EPYC, Intel Xeon).", "r²SCAN+rVV10 single point of a reference in our DFT code, 2 runs (2 atoms): 3 to 4 s each on 8 vCPUs (AMD EPYC).", "G₀W₀ of the host in our DFT code (8 atoms): 9 s on 16 vCPUs (AMD EPYC).", "G₀W₀ of a doped supercell in our DFT code, 2 runs (48 atoms): 93 to 624 s each on 16 vCPUs (AMD EPYC, Intel Xeon)."]}